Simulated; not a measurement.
{"formula": "Sc2NiPtBi2", "space_group": "Pm", "property": "orbital make-up of the electronic states", "method": {"name": "r²SCAN, with Löwdin's projections of the states", "program": "our DFT code", "known_error": "In our tests on 61 crystals, our DFT code and VASP agreed within 0.05 eV on a centre and 1 point on a share nine times in ten, but another choice of orbitals often changes a share by 10 to 60% of itself, and typically moves a centre by 0.1 eV, or by 0.3 for an early metal's d and 0.7 for a metal's p."}, "notes": ["Our DFT code projects the states on free atoms' orbitals, made orthogonal by Löwdin's method, and our own script averages over energy, so counts and shares are approximate.", "A shell's centre is the mean energy of the middle 80% of its filled states, over all its element's atoms, and its marks are the means around their 10% and 90% points. Its count includes its share of the bonds, so a formally empty shell has one too.", "Energies are from the valence-band top, and states are counted down to −12 eV, or −17 for Sc 3d, Bi 6s and Bi 6p. A shell may have gaps between its marks, so its centre is a mean and needn't be a level. Weight in a distant band can pull a mark far out, and the centre too.", "The shares of the highest filled and the lowest empty state are means over any states that are degenerate with them. Those within 0.3 eV can differ, since a flatter band nearby can outweigh that state.", "The rest of the states lies in shells that aren't named, such as most elements' outer s, or in no orbital, as between the atoms. Most metals' empty p shells aren't projected on, so their neighbours' counts and shares take in part of that weight.", "The d shell of Sc is wide enough to take in part of the neighbours' states, so its weight in the filled states can be too high.", "These states are calculated without spin–orbit coupling, which would split Bi 6p and Pt 5d, and could mix or swap the make-up of the band edges.", "The remaining notes are on the crystal's structure and ground state.", "Without spin–orbit coupling, the gap in r²SCAN of a compound of Pb, Bi or Po can be far wider than the real one, as it is in PbTe and Bi₂Te₃.", "With spin–orbit coupling a gap in r²SCAN is usually too narrow, so it needn't be nearer the real one than the gap without."], "values": {"filled_shells": {"Sc 3d": {"electrons_per_atom": 1.8, "centre_eV": -2.48, "lower_mark_eV": -6.2, "upper_mark_eV": -0.8}, "Ni 3d": {"electrons_per_atom": 9.0, "centre_eV": -2.23, "lower_mark_eV": -3.2, "upper_mark_eV": -1.4}, "Pt 5d": {"electrons_per_atom": 9.0, "centre_eV": -4.07, "lower_mark_eV": -5.2, "upper_mark_eV": -2.5}, "Bi 6s": {"electrons_per_atom": 1.7, "centre_eV": -11.94, "lower_mark_eV": -12.4, "upper_mark_eV": -8.4}, "Bi 6p": {"electrons_per_atom": 3.8, "centre_eV": -3.66, "lower_mark_eV": -5.9, "upper_mark_eV": -1.3}}, "shares_within_0.3_eV_of_the_valence_band_top_percent": {"Sc 3d": 68, "Bi 6p": 18, "Ni 3d": 3, "Pt 5d": 2, "the rest": 9}, "shares_within_0.3_eV_of_the_conduction_band_bottom_percent": {"Sc 3d": 50, "Ni 3d": 20, "Bi 6p": 15, "Pt 5d": 7, "Bi 6s": 1, "the rest": 7}, "shares_of_the_highest_filled_state_percent": {"Sc 3d": 79, "Bi 6p": 10, "Pt 5d": 1, "the rest": 9}, "shares_of_the_lowest_empty_state_percent": {"Sc 3d": 46, "Ni 3d": 24, "Bi 6p": 16, "Pt 5d": 8, "the rest": 6}}, "structure": {"cell": {"a": 7.795, "b": 4.49, "c": 14.906, "beta": 99.88}, "sites": [["Sc", "1a", 0, 0, 0], ["Sc", "1a", 0.2473, 0, 0.7526], ["Sc", "1a", 0.4954, 0, 0.5019], ["Sc", "1a", 0.7461, 0, 0.2442], ["Sc", "1b", 0.2431, 0.5, 0.2443], ["Sc", "1b", 0.4963, 0.5, 1.0003], ["Sc", "1b", 0.7489, 0.5, 0.7519], ["Sc", "1b", 0.9966, 0.5, 0.5012], ["Ni", "1a", 0.1835, 0, 0.5643], ["Ni", "1a", 0.685, 0, 0.0607], ["Ni", "1a", 0.9371, 0, 0.8148], ["Ni", "1b", 0.1838, 0.5, 0.0601], ["Pt", "1a", 0.4311, 0, 0.3089], ["Pt", "1b", 0.4346, 0.5, 0.8139], ["Pt", "1b", 0.6844, 0.5, 0.5647], ["Pt", "1b", 0.934, 0.5, 0.3093], ["Bi", "1a", 0.1231, 0, 0.3813], ["Bi", "1a", 0.3696, 0, 0.1166], ["Bi", "1a", 0.6359, 0, 0.8792], ["Bi", "1a", 0.8852, 0, 0.6314], ["Bi", "1b", 0.1124, 0.5, 0.8772], ["Bi", "1b", 0.3587, 0.5, 0.6224], ["Bi", "1b", 0.6209, 0.5, 0.3742], ["Bi", "1b", 0.8697, 0.5, 0.1167]], "relaxed_in": "r²SCAN", "starting_structure": "a calculated one from the Open Quantum Materials Database"}, "ground_state": {"method": "r²SCAN", "program": "our DFT code", "energy_above_hull_meV_per_atom": 12, "magnetic_order": "none"}, "run_times": {"this_property": ["Our DFT code, r²SCAN single point with density of states (24 atoms, 84 k-points, 416-point k-mesh for the density of states): 5.7 min on 16 vCPUs (Intel Xeon)."]}}